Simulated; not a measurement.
{"formula": "Y3Sc", "space_group": "Pmm2", "property": "plasma frequency and Fermi velocity", "method": {"name": "r²SCAN", "program": "The DFT code and BoltzTraP2 26.3.1", "known_error": "In our tests on 28 metals, its plasma frequencies missed the measured ones by 13% in the median and were mostly too high, most of all in the magnets Fe and FeSn, at 1.7 and 2.6 times the measured."}, "notes": ["BoltzTraP2 interpolated the bands from 275 irreducible k-points. The sums over the Fermi surface are at 300 K, without spin–orbit coupling. The plasma frequency is Drude's, unscreened. All electrons are taken to have one mean free path λ, which isn't calculated. Correlations that make electrons heavier are left out.", "These are the figures of the magnetic order that is given, and can change much with that order.", "The remaining notes are on the crystal's structure and ground state.", "r²SCAN can give a metal moments that are too large, or that the real one lacks, and can choose the wrong order."], "caution": "The crystal's structure or ground state is in some doubt; see the notes after the results.", "structure": {"cell": {"a": 3.564, "b": 5.735, "c": 6.161}, "sites": [["Y", "1a", 0, 0, 0], ["Y", "1b", 0, 0.5, 0.3399], ["Y", "1c", 0.5, 0, 0.5104], ["Sc", "1d", 0.5, 0.5, 0.8369]], "relaxed_in": "r²SCAN", "starting_structure": "a calculated one from the Alexandria database"}, "values": {"plasma_frequency_eV": 2.65, "rms_fermi_velocity_1e5_m_per_s": 3.07, "resistivity_times_mean_free_path_1e-16_ohm_m2": 22.7, "lowest_plasma_frequency_eV": 2.11, "highest_plasma_frequency_eV": 3.27, "resistivity_times_mean_free_path_along_best_axis_1e-16_ohm_m2": 15.8, "resistivity_times_mean_free_path_along_worst_axis_1e-16_ohm_m2": 33.8, "spin_polarisation_of_current_percent": 2}, "ground_state": {"method": "r²SCAN", "program": "dft", "energy_above_hull_meV_per_atom": 35, "magnetic_order": "ferromagnetic"}, "notes_on_the_results": {"notes": ["The plasma frequency is 3.27 eV along b, 2.46 along a and 2.11 along c, with a root mean square of 2.65.", "The resistivity times λ is 15.8 × 10⁻¹⁶ Ω m² along b, 25.5 along a and 33.8 along c, with a harmonic mean of 22.7.", "The mean plasma frequency is 1.90 eV for the majority spin and 1.86 eV for the minority spin, which add in squares. In these sums the two spins have 0.43 and 0.48 states per eV and atom, with root-mean-square velocities of 3.19 and 2.95 × 10⁵ m/s. With one relaxation time, the current's spin polarisation is 2%, in favour of the majority spin.", "The remaining notes are on the crystal's structure and ground state.", "Another structure of this formula, one built by analogy with a form of Ho₃Sc, in space group P6_3/mmc, lies 12 meV per atom below the crystal."]}, "run_times": {"this_property": ["r²SCAN single point with band energies, 3 runs (4 atoms, 1,664 k-points, spin-polarised): from 19 s (bands at 117 k-points) to 40 s (bands at 275 k-points) on 16 vCPUs, summing to 90 s.", "BoltzTraP2, band interpolation and Boltzmann transport, 2 runs (4 atoms, 13 bands): 5 s (117 irreducible k-points) and 5 s (275 irreducible k-points) on 4 vCPUs (AMD EPYC).", "Together these used 25 vCPU-minutes."]}}